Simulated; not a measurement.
{"formula": "ThIrGa", "space_group": "P-62m", "property": "Raman spectrum", "method": {"name": "harmonic modes at Γ, from force constants by perturbation theory in r²SCAN", "program": "The DFT code, with our own scripts for the modes and their symmetries", "known_error": "In our tests on 8 metals, half of 23 measured Raman lines were met within 2.1%, but three were 13 to 15% off."}, "notes": ["The lines' areas aren't calculated.", "The k-points can move a metal's low modes far: in our tests a denser mesh raised one by half in one metal, and made a large imaginary one real in another.", "The vibrations are calculated without spin–orbit coupling, which can shift them with such heavy atoms."], "caution": "Some of these results are doubtful; see the notes after them.", "structure": {"cell": {"a": 7.223, "c": 4.093}, "sites": [["Th", "3f", 0.416, 0, 0], ["Ir", "1a", 0, 0, 0], ["Ir", "2d", "1/3", "2/3", 0.5], ["Ga", "3g", 0.7677, 0, 0.5]], "relaxed_in": "r²SCAN", "starting_structure": "a calculated one from the Materials Project"}, "values": {"lines_allowed_by_symmetry": 10, "strongest_line_cm-1": null, "strongest_line_percent_of_area": null, "strongest_line_efficiency_1e-9_per_cm_per_sr": null, "total_efficiency_1e-9_per_cm_per_sr": null, "lines": [{"frequency_cm-1": 78, "symmetry": "E′", "kinetic_energy_and_motion": "Ir 72%, Th 18%"}, {"frequency_cm-1": 82, "symmetry": "E″", "kinetic_energy_and_motion": "Th 100%"}, {"frequency_cm-1": 84, "symmetry": "E′", "kinetic_energy_and_motion": "Ir 86%"}, {"frequency_cm-1": 85, "symmetry": "A1′", "kinetic_energy_and_motion": "Th 92%"}, {"frequency_cm-1": 95, "symmetry": "E′", "kinetic_energy_and_motion": "Ir 61%, Th 30%"}, {"frequency_cm-1": 108, "symmetry": "E′", "kinetic_energy_and_motion": "Th 67%, Ir 30%"}, {"frequency_cm-1": 141, "symmetry": "E′", "kinetic_energy_and_motion": "Ga 74%, Th 19%"}, {"frequency_cm-1": 156, "symmetry": "E′", "kinetic_energy_and_motion": "Ga 89%"}, {"frequency_cm-1": 167, "symmetry": "E″", "kinetic_energy_and_motion": "Ga 100%"}, {"frequency_cm-1": 186, "symmetry": "A1′", "kinetic_energy_and_motion": "Ga 92%"}], "optical_modes_by_where_symmetry_allows_them": {"Raman": "2A1′ + 2E″", "infrared": "3A2″", "Raman and infrared": "6E′", "neither Raman nor infrared": "A1″ + 2A2′"}}, "ground_state": {"method": "r²SCAN", "program": "dft", "energy_above_hull_meV_per_atom": 0, "magnetic_order": "none"}, "notes_on_the_results": {"notes": ["In r²SCAN the crystal has no gap, so any laser would be in resonance.", "A separate calculation of its harmonic spectrum, by frozen waves, found no imaginary mode at its own wavevectors.", "The remaining notes are on the crystal's structure and ground state.", "Learned potentials relaxed some other structures of this formula and put them higher, and DFT didn't calculate them, so one may still be lower."]}, "run_times": {"this_property": ["r²SCAN DFPT Γ-point phonons with their ground state (9 atoms, 588 k-points): 22 min on 16 vCPUs (Intel Xeon)."]}}